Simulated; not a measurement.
{"formula": "Zr4O", "space_group": "Pm-3m", "property": "plasma frequency and Fermi velocity", "method": {"name": "r²SCAN", "program": "The DFT code and BoltzTraP2 26.3.1", "known_error": "In our tests on 28 metals, its plasma frequencies missed the measured ones by 13% in the median and were mostly too high, most of all in the magnets Fe and FeSn, at 1.7 and 2.6 times the measured."}, "notes": ["BoltzTraP2 interpolated the bands from 91 irreducible k-points. The sums over the Fermi surface are at 300 K, without spin–orbit coupling. The plasma frequency is Drude's, unscreened. All electrons are taken to have one mean free path λ, which isn't calculated. Correlations that make electrons heavier are left out."], "values": {"plasma_frequency_eV": 4.77, "rms_fermi_velocity_1e5_m_per_s": 5.01, "resistivity_times_mean_free_path_1e-16_ohm_m2": 11.1}, "structure": {"cell": {"a": 4.548}, "sites": [["Zr", "1a", 0, 0, 0], ["Zr", "3c", 0, 0.5, 0.5], ["O", "1b", 0.5, 0.5, 0.5]], "relaxed_in": "r²SCAN", "starting_structure": "a calculated one from the Alexandria database"}, "ground_state": {"method": "r²SCAN", "program": "dft", "energy_above_hull_meV_per_atom": 35, "magnetic_order": "none"}, "notes_on_the_results": {"notes": ["On their own k-mesh, these sums have 0.65 states per eV and atom at the Fermi level.", "The remaining notes are on the crystal's structure and ground state.", "Another structure of this formula, one from the Materials Project in space group R-3, lies 34 meV per atom below the crystal."]}, "run_times": {"this_property": ["r²SCAN single point with band energies, 3 runs (5 atoms, 500 k-points): from 6 s (bands at 40 k-points) to 20 s (bands at 320 k-points) on 4 vCPUs (AMD EPYC), summing to 37 s.", "BoltzTraP2, band interpolation and Boltzmann transport, 2 runs (5 atoms, 6 bands): 6 s (40 irreducible k-points) and 6 s (91 irreducible k-points) on 4 vCPUs (Intel Xeon).", "Together these used 3.3 vCPU-minutes."]}}